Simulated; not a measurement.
{"formula": "YIr3Ga2", "space_group": "P6/mmm", "property": "surface energy and work function", "of": {"face": "(1 0 -1 0)", "termination": "half a plane of Ir, with Ga at 0.80 Å beneath it as cut"}, "method": {"name": "r²SCAN on a slab", "program": "dft", "known_error": "In our r²SCAN tests, work functions were 0.2 eV too low on average and up to 0.7 (37 faces of 16 crystals), and five elements' mean surface energies within 21% of measurement; compounds' are untested."}, "notes": ["The surface stress is rough: in our test on one face of a metal, it went from 0.8 to 1.9 N/m with the mesh and the thickness.", "The cut leaves half of one plane on each side, and a face that ends in a whole plane can have very different values.", "The cut breaks 18.8 Ir–Ga (2.50 Å), 18.8 Y–Ir (3.37 Å), 9.4 Ir–Ir (2.77 Å) and 9.4 Y–Ga (3.20 Å) bonds per nm², for the two new faces together.", "The slab is bare and stoichiometric. A learned potential (PET-OMat) chose its cut and starting positions, from which r²SCAN relaxed it, with its middle held. A reconstruction may have been missed, and no other thickness was tried.", "The values leave out spin–orbit coupling."], "values": {"surface_energy_J_per_m2": 1.93, "work_function_eV": 4.64, "tensile_surface_stress_averaged_over_directions_N_per_m": 1.9, "outer_atoms_move_out_from_slab_middle_A": {"Ir": -0.39}}, "structure": {"cell": {"a": 5.535, "c": 3.852}, "sites": [["Y", "1a", 0, 0, 0], ["Ir", "3g", 0.5, 0, 0.5], ["Ga", "2c", "1/3", "2/3", 0]], "relaxed_in": "r²SCAN", "starting_structure": "a calculated one from the Alexandria database", "slab": {"atoms": 36, "thickness_A": 14.4, "surface_cell": {"a": 5.54, "b": 7.7, "gamma": 90.0}}}, "ground_state": {"method": "r²SCAN", "program": "dft", "energy_above_hull_meV_per_atom": 17, "magnetic_order": "none"}, "notes_on_the_results": {"notes": ["Another cut of this face gives 1.9 J/m², as the mean of its two sides."]}, "run_times": {"this_property": ["The learned potential PET-OMat, first guess at the structure, which DFT may not use (6 atoms): 10 s on 4 vCPUs (AMD EPYC).", "The learned potential PET-OMat, screening and relaxations of candidate slabs, 3 runs (at most 112 atoms): from 48 s (1 face) to 5.0 min (11 faces) on 16 vCPUs, summing to 6.6 min.", "r²SCAN relaxation in a fixed cell, 6 runs (cell with vacuum): from 11 s (24 atoms, 49 k-points, 4 steps) to 4.3 min (60 atoms, 16 k-points, 8 steps) on 16 vCPUs, summing to 8.2 min.", "r²SCAN single point, 9 runs: from 32 s (24 atoms, 100 k-points, cell with vacuum) to 3.1 min (48 atoms, 60 k-points, cell with vacuum) on 16 vCPUs, summing to 11 min.", "r²SCAN single point, 3 runs (6 atoms): from 21 s (1,700 k-points) to 88 s (2,349 k-points) on 4 vCPUs (Intel Xeon), summing to 3.1 min.", "Together these used 7.0 vCPU-hours.", "These runs were for 6 cuts of its faces together."]}}